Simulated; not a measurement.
{"subject": "rutile GeO₂ with Ti on 2.08% of the Ge sites (7.5×10²⁰ cm⁻³)", "series": ["Dopants on 2.08% of the Ge sites of rutile GeO₂ (7.5×10²⁰ cm⁻³)", "Ti on Ge in rutile GeO₂"], "host": {"name": "rutile GeO₂", "space_group": "P4_2/mnm", "conventional_vectors_ang": {"a": [4.412, 0.0, 0.0], "b": [0.0, 4.412, 0.0], "c": [0.0, 0.0, 2.87]}, "about": "Its lattice was relaxed beforehand in our DFT code, with r²SCAN.", "conduction_edge_at": "Γ", "valence_edge_at": "Γ"}, "cell": {"about": "One neutral dopant in a periodic cell with the undoped lattice, so the dopants form an ordered array, all of them substitutional, with no pairs, clusters or compensating defects. It doesn't show whether so much can be dissolved, or how much of it would be active in a real sample. In particular, one neutral dopant can't form a negative DX centre by taking another's electron.", "formula": "Ge47O96Ti", "nearest_dopants_apart_ang": 12.3, "vectors_ang": [[8.823, 0.0, 8.61], [0.0, 8.823, 8.61], [0.0, -8.823, 8.61]]}, "structure": {"method": "r²SCAN in VASP 6.6.1 (our patched build), on a k-mesh of 3×3×3, through Γ, with our own optimiser. PBEsol first relaxed 6 starts with no symmetry in a cell of 72 atoms: the dopant on its site, with its neighbours moved out or in, with a bond broken in either of two ways, and shaken. r²SCAN then relaxed the lowest few there, each with the symmetry that it nearly had, and the best once more with no symmetry and a bond stretched. The lowest, and up to three others that might be lower at this concentration, were then relaxed in this cell. A form with less symmetry is taken only if it's lower by about 0.03 eV. In r²SCAN, a dopant whose valence differs from the replaced atom's began with a moment, and unless one is given lost it, or was lower without it. A hybrid's own relaxation, which wasn't run, might trap a carrier that this leaves free.", "site": "Ge site, beside 6 O", "point_group": "mmm", "keeps_the_site's_symmetry": true, "dopant's_move_ang": 0.0, "bonds_ang": ["O 1.929", "O 1.929", "O 1.929", "O 1.929", "O 1.953", "O 1.953"], "the_replaced_atom's_bonds_ang": ["O 1.878", "O 1.878", "O 1.878", "O 1.878", "O 1.908", "O 1.908"], "atoms_near_the_dopant_ang": ["Ti 0.000 0.000 0.000", "O 0.874 -0.874 -1.481", "O 0.874 -0.874 1.481", "O -0.874 0.874 -1.481", "O -0.874 0.874 1.481", "O 1.381 1.381 0.000", "O -1.381 -1.381 0.000", "Ge 0.000 0.000 2.891", "Ge 0.000 0.000 -2.891", "O 1.348 -3.058 0.000", "O 3.058 -1.348 0.000", "O -3.058 1.348 0.000", "O -1.348 3.058 0.000", "O 1.350 1.350 2.868", "O 1.350 1.350 -2.868", "O -1.350 -1.350 2.868", "O -1.350 -1.350 -2.868", "Ge 2.213 -2.213 -1.444", "Ge 2.213 -2.213 1.444", "Ge -2.213 2.213 -1.444", "Ge -2.213 2.213 1.444", "Ge 2.220 2.220 1.437", "Ge 2.220 2.220 -1.437", "Ge -2.220 -2.220 1.437", "Ge -2.220 -2.220 -1.437", "O 0.857 3.555 1.436", "O 3.555 0.857 1.436", "O 0.857 3.555 -1.436", "O 3.555 0.857 -1.436", "O -3.555 -0.857 1.436", "O -0.857 -3.555 1.436", "O -3.555 -0.857 -1.436", "O -0.857 -3.555 -1.436"]}, "lattice_strain": {"method": "r²SCAN in VASP 6.6.1 (our patched build): the doped cell's stress, less the undoped cell's and corrected for the plane waves' cutoff and the forces left on its atoms, over the host's stiffness. This is the strain that would free the cell, to first order, averaged over the dopant's orientations. It includes the free carriers' own effect. The bands below are at the undoped lattice, and the gap's further change is the undoped host's under this strain, in r²SCAN.", "known_error": "Against measured lattices, for 17 dopants in Si, Ge, diamond, GaAs, GaSb and two oxides, the median error in the strain over the dopants' density was 0.25 Å³, or 9%, with every sign right, which passed our check. In those oxides, Nb's in SrTiO₃ was 1% too large, and Sn's in In₂O₃ 37% too small. It has no layered host.", "mean_linear_strain_percent": 0.09, "by_axis_percent": {"across c": 0.093, "along c": 0.084}, "linear_strain_over_the_dopants'_density_ang3": 1.21, "gap's_further_change_eV": -0.036}, "bands": {"method": "Each method is a self-consistent run in VASP 6.6.1 (our patched build) on the structure above, with a Gaussian smearing of 0.08 eV and no spin–orbit coupling. Our own script unfolds its orbitals by projecting them on the host's Bloch states. A doped cell's band edge is where most of the weight of the host's edge state has gone, so the dopant's own states may lie in the gap beyond it. Where the dopant splits degenerate states, an edge or valley is the mean of those that fold onto one k-point of the cell. Changes are from the same cell with no dopant, and an edge's own shift is against the mean potential at the cores of the host's atoms beyond the dopant's neighbours. A share on an atom is that of the weight within all the atoms' spheres. Carriers count as free where over half of their orbital (or 35%, if that gives a whole number of them) lies on the host's few states nearest the edge, or nearly all on its nearest dozen, and the edge itself holds some. Two filled orbitals that share one such state evenly count as one. The plane waves reach 430 eV, with the PAW files Ge_d_GW, O_GW and Ti_sv. The array folds host states near the conduction edge onto each other, and the dopant's self-consistent potential mixes them. The scattering potential is the root-mean-square matrix element between those that first become nearly level, about 1.07 eV from the edge and 0.62 Å⁻¹ apart, times the cell's volume. Where a second band is nearly level at the same wavevector, the mean includes the element with it too, which may be zero by symmetry. In the Born approximation the rate of scattering between them goes as its square. It isn't a mobility, and says nothing of scattering between other states. It's left out where the dopant mixes them strongly with further levels. Levels are from the doped cell's valence edge, and their ranges are over the k-points that were run. The dopant's own are the states with over a quarter of their weight on it, within the energies that were looked at.", "known_error": "For 11 isovalent dopants in tetrahedral hosts and In₂O₃, HSE06's change of gap, with the lattice free, always had the measured sign, and a median error of 0.02 eV, or 18% (15 to 34% in the meta-GGAs). It missed our check on the differences between one host's dopants. In our tests on F in ZnO and Al in Si, a cutoff of 620 eV with finer grids moved the meta-GGAs' change of gap, Fermi level and mass by at most 1%. For Al in 54 atoms of Si, a finer k-mesh moved HSE06's by 3%, 1% and under 1%. The array's shape matters. For 147 dopants in two shapes of cell, scaled to one concentration, r²SCAN's change of gap differed by a median of 0.012 eV (28% of it), and for one in ten by over 0.04 eV, or more than its own size.", "r²SCAN, a meta-GGA": {"k_mesh": "3×3×3, through Γ", "spin": "It was run without spin.", "outcome": "It gives no free carriers.", "undoped_gap_eV": 2.453, "gap_change_eV": 0.095, "conduction_edge": {"shift_eV": 0.093, "weight_kept_percent": 95, "on_the_dopant_percent": 1.5}, "valence_edge": {"shift_eV": -0.002, "weight_kept_percent": 100, "on_the_dopant_percent": 0.0}, "gap_between_the_cell's_filled_and_empty_bands_at_the_k_points_run_eV": 2.548, "conduction_band_at_the_level_that_one_electron_for_each_dopant_would_reach": {"slope_over_the_undoped_band's": 0.97, "with_only_the_seven_nearest_put_down_to_the_array": 0.97, "with_the_array's_own_slowing": 0.97, "weight_kept_percent": 97, "on_the_dopant_percent": 0.4, "on_the_replaced_atom_when_undoped_percent": 1.2}, "scattering_potential_for_electrons_eV_ang3": 55.0, "dopant's_own_levels": [{"shell": "d", "lies": "in the conduction band", "mean_eV": 2.68, "range_eV": [2.68, 2.69], "filled_percent": 0, "on_the_dopant_percent": 85}, {"shell": "d", "lies": "in the conduction band", "mean_eV": 3.35, "range_eV": [3.26, 3.43], "filled_percent": 0, "on_the_dopant_percent": 83}], "energies_looked_at_eV": [-1.2, 6.0]}, "TASK, a meta-GGA made for band gaps": {"k_mesh": "3×3×3, through Γ", "spin": "It was run without spin.", "outcome": "It gives no free carriers.", "undoped_gap_eV": 3.378, "gap_change_eV": 0.094, "conduction_edge": {"shift_eV": 0.092, "weight_kept_percent": 97, "on_the_dopant_percent": 0.3}, "valence_edge": {"shift_eV": -0.003, "weight_kept_percent": 100, "on_the_dopant_percent": 0.0}, "gap_between_the_cell's_filled_and_empty_bands_at_the_k_points_run_eV": 3.126, "conduction_band_at_the_level_that_one_electron_for_each_dopant_would_reach": {"slope_over_the_undoped_band's": 0.99, "with_only_the_seven_nearest_put_down_to_the_array": 0.98, "with_the_array's_own_slowing": 0.97, "weight_kept_percent": 97, "on_the_dopant_percent": 0.5, "on_the_replaced_atom_when_undoped_percent": 1.2}, "scattering_potential_for_electrons_eV_ang3": 50.0, "impurity_bands_in_the_gap": [{"mean_eV": 3.13, "range_eV": [3.13, 3.14], "filled_percent": 0, "on_the_dopant_percent": 87, "on_its_neighbours_percent": 2, "can_hold_electrons": 2}], "dopant's_own_levels": [{"shell": "d", "lies": "in the gap", "mean_eV": 3.13, "range_eV": [3.13, 3.14], "filled_percent": 0, "on_the_dopant_percent": 87}, {"shell": "d", "lies": "in the conduction band", "mean_eV": 3.73, "range_eV": [3.64, 3.81], "filled_percent": 0, "on_the_dopant_percent": 86}, {"shell": "d", "lies": "in the conduction band", "mean_eV": 6.17, "range_eV": [5.7, 6.46], "filled_percent": 0, "on_the_dopant_percent": 42}], "energies_looked_at_eV": [-1.1, 7.0], "notes": ["The cell's own gap is narrower than that between these edges, since other states lie between them."]}, "LAK, a meta-GGA made for gaps and bonding": {"k_mesh": "3×3×3, through Γ", "spin": "It was run without spin.", "outcome": "It gives no free carriers.", "undoped_gap_eV": 2.869, "gap_change_eV": 0.101, "conduction_edge": {"shift_eV": 0.099, "weight_kept_percent": 89, "on_the_dopant_percent": 6.6, "split_between": [{"shift_eV": 0.03, "weight_percent": 8}, {"shift_eV": 0.099, "weight_percent": 89}]}, "valence_edge": {"shift_eV": -0.002, "weight_kept_percent": 100, "on_the_dopant_percent": 0.0}, "gap_between_the_cell's_filled_and_empty_bands_at_the_k_points_run_eV": 2.896, "conduction_band_at_the_level_that_one_electron_for_each_dopant_would_reach": {"slope_over_the_undoped_band's": 0.99, "with_only_the_seven_nearest_put_down_to_the_array": 0.98, "with_the_array's_own_slowing": 0.97, "weight_kept_percent": 97, "on_the_dopant_percent": 0.4, "on_the_replaced_atom_when_undoped_percent": 1.2}, "scattering_potential_for_electrons_eV_ang3": 52.0, "impurity_bands_in_the_gap": [{"mean_eV": 2.9, "range_eV": [2.9, 2.9], "filled_percent": 0, "on_the_dopant_percent": 86, "on_its_neighbours_percent": 2, "can_hold_electrons": 2}], "dopant's_own_levels": [{"shell": "d", "lies": "in the gap", "mean_eV": 2.9, "range_eV": [2.9, 2.9], "filled_percent": 0, "on_the_dopant_percent": 86}, {"shell": "d", "lies": "in the conduction band", "mean_eV": 3.54, "range_eV": [3.45, 3.62], "filled_percent": 0, "on_the_dopant_percent": 81}, {"shell": "d", "lies": "in the conduction band", "mean_eV": 5.86, "range_eV": [5.54, 6.2], "filled_percent": 0, "on_the_dopant_percent": 38}], "energies_looked_at_eV": [-1.2, 6.5], "notes": ["The cell's own gap is narrower than that between these edges, since other states lie between them."]}, "no_result": {"HSE06": "It wasn't run in this cell."}, "agreement": "The methods agree on the number of free carriers. At the undoped lattice the gap widens in r²SCAN, TASK and LAK."}, "run_times": ["PBEsol relaxation of a doped cell in VASP, 6 runs (72 atoms): 233 to 542 s each on 8 vCPUs (AMD EPYC).", "r²SCAN relaxation of a doped cell in VASP, 3 runs (72 to 144 atoms): 1,001 to 4,173 s each on 32 vCPUs (AMD EPYC, Intel Xeon).", "r²SCAN bands of the doped cell in VASP (144 atoms): 1,980 s on 32 vCPUs (AMD EPYC).", "r²SCAN bands of the undoped cell in VASP (144 atoms): 1,900 s on 32 vCPUs (Intel Xeon).", "TASK bands of the doped cell in VASP (144 atoms): 5,834 s on 32 vCPUs (AMD EPYC).", "TASK bands of the undoped cell in VASP (144 atoms): 1,331 s on 32 vCPUs (Intel Xeon).", "LAK bands of the doped cell in VASP (144 atoms): 2,302 s on 32 vCPUs (Intel Xeon).", "LAK bands of the undoped cell in VASP (144 atoms): 2,506 s on 32 vCPUs (AMD EPYC).", "r²SCAN stress of the doped cell in VASP (144 atoms): 2,642 s on 32 vCPUs (AMD EPYC).", "r²SCAN stress of the undoped cell in VASP (144 atoms): 1,690 s on 32 vCPUs (Intel Xeon)."]}